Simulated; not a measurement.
{"formula": "Nd2CuO4", "space_group": "I4/mmm", "property": "the electronic and static permittivities, Born charges and optical vibrations at Γ", "method": {"name": "the dielectric response, starting from the crystal as relaxed in HSEsol", "program": "our DFT code", "run_in": "HSEsol", "as_run": ["Our DFT code calculated the response to a field and the vibrations at Γ by perturbation theory in HSEsol, for the relaxed crystal, in its magnetic order and averaged over that order's domains. The force constants come from a coarser k-mesh than usual, on which soft polar vibrations come out too soft."], "by_quantity": ["birefringence: HSEsol, of the electrons alone, at long wavelengths; in size", "refractive index: HSEsol, of the electrons alone, at long wavelengths"], "in_general": "Perturbation theory gives the electronic permittivity and, except in most magnets, the Born charges. Where it can't take the ground state's functional, another stands in. Harmonic vibrations give the ions' part. Against measurements, r²SCAN's electronic permittivity was typically 5% off (HSE06's 2%), at worst 31% high or 66% low, and the top frequency 3%. Across 120 crystals, r²SCAN's static permittivity was typically 4% off below 20, and 21% above. Our DFT code gives the electrons' response and force constants. A repeat uses VASP. Our own scripts take slopes where runs give only forces or Berry phases, impose symmetry and sum rules, find the modes, and apply Gonze and Lee's formulas.", "caveats": ["Our PAW files hold the 4f electrons of Nd in the core, as those of a trivalent ion, so its 4f moments and levels are left out unless a method treats that shell by name."]}, "notes": ["Our DFT code calculated the response to a field and the vibrations at Γ by perturbation theory in HSEsol, for the relaxed crystal, in its magnetic order and averaged over that order's domains. The force constants come from a coarser k-mesh than usual, on which soft polar vibrations come out too soft."], "values": {"electronic_permittivity": 4.83, "static_permittivity": 15.5, "refractive_index": 2.197, "birefringence": 0.28, "lowest_optical_vibration_at_Γ_in_cm⁻¹": 129, "highest_vibration_at_Γ_without_the_longitudinal_shift_in_cm⁻¹": 531, "highest_vibration_at_Γ_with_the_longitudinal_shift_in_cm⁻¹": 627}, "structure": {"cell": {"a": 3.914, "c": 12.117}, "sites": [["Nd", "4e", 0, 0, 0.3514], ["Cu", "2a", 0, 0, 0], ["O", "4c", 0, 0.5, 0], ["O", "4d", 0, 0.5, 0.25]], "relaxed_in": "HSEsol", "starting_structure": "a measured one from the Crystallography Open Database"}, "notes_on_the_results": {"notes": ["Electronic permittivity ε∞, with the ions held: 5.23 in the plane of a and b and 4.02 along c, with a mean of 4.83. Well below the gap and above the vibrations, the mean gives a refractive index of 2.197, and the birefringence is 0.280, with the lower index for a field along c.", "Born charges in e, as means over directions: Nd +3.96, Cu +2.00 (principal values +0.69, +2.66 and +2.66), O1 −2.36 (principal values −2.98, −2.17 and −1.94), O2 −2.60 (principal values −2.76, −2.76 and −2.27).", "Static permittivity, with the ions free and the cell held: 16.8 in the plane of a and b and 12.9 along c, with a mean of 15.5. Of the 10.7 that the ions add to the mean, 4.08 comes from the vibration at 308 cm⁻¹ (kinetic energy 80% O and 18% Cu), 2.31 from that at 286 cm⁻¹ (83% O) and 1.96 from that at 129 cm⁻¹ (53% Cu, 26% O and 22% Nd). The polar vibrations' mean frequency, weighted by what each adds and taken over inverse squares, is 218 cm⁻¹.", "Optical vibrations at Γ, without the longitudinal shift, in cm⁻¹: 129* (×2), 129 (×2), 140*, 238, 285, 286*, 308* (×2), 361, 380* (×2), 515* (×2), 527 (×2), 531*. Those marked * are infrared-active. The lowest one's kinetic energy is 53% Cu, 26% O and 22% Nd, and the highest one's 97% O. With the field that a long polar wave brings, the highest frequency in any direction is 627 cm⁻¹, and that vibration's kinetic energy is 85% O."]}, "run_times": {"this_calculation": ["Our DFT code, HSEsol DFPT Γ-point phonons with their ground state (14 atoms, 3×3×3 k-mesh, spin-polarised): 26 min on 16 vCPUs (Intel Xeon).", "Our DFT code, HSEsol single point (14 atoms, 48 k-points, spin-polarised): 4.8 min on 16 vCPUs (Intel Xeon).", "Our DFT code, HSEsol DFPT permittivity and Born charges with their ground state (14 atoms, 48 k-points, spin-polarised): 9.7 min on 32 vCPUs (Intel Xeon).", "Together these used 13 vCPU-hours."]}}